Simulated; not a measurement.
{"formula": "Mg6Pd2Au", "space_group": "P4_2/mnm", "property": "orbital make-up of the electronic states", "method": {"name": "r²SCAN, with Löwdin's projections of the states", "program": "our DFT code", "known_error": "In our tests on 61 crystals, our DFT code and VASP agreed within 0.05 eV on a centre and 1 point on a share nine times in ten, but another choice of orbitals often changes a share by 10 to 60% of itself, and typically moves a centre by 0.1 eV, or by 0.3 for an early metal's d and 0.7 for a metal's p."}, "notes": ["Our DFT code projects the states on free atoms' orbitals, made orthogonal by Löwdin's method, and our own script averages over energy, so counts and shares are approximate.", "A shell's centre is the mean energy of the middle 80% of its filled states, over all its element's atoms, and its marks are the means around their 10% and 90% points. Its count includes its share of the bonds, so a formally empty shell has one too.", "Energies are from the Fermi level, and states are counted down to −12 eV. A shell may have gaps between its marks, so its centre is a mean and needn't be a level. Weight in a distant band can pull a mark far out, and the centre too.", "Densities of states are of both spins, and are converged to about 5%, except beside narrow peaks and in dips. Those at the Fermi level are averaged over about 0.1 eV, so beside a steep edge they take in its tail.", "These states are calculated without spin–orbit coupling, which would split Au 5d."], "caution": "Some of these results are doubtful; see the notes after them.", "structure": {"cell": {"a": 8.57, "c": 4.42}, "sites": [["Mg", "4f", 0.3698, 0.3698, 0], ["Mg", "8i", 0.026, 0.3157, 0], ["Pd", "4g", 0.3016, 0.6984, 0], ["Au", "2a", 0, 0, 0]], "relaxed_in": "r²SCAN", "starting_structure": "a calculated one from the Alexandria database"}, "values": {"filled_shells": {"Pd 4d": {"electrons_per_atom": 9.7, "centre_eV": -3.11, "lower_mark_eV": -4.0, "upper_mark_eV": -2.3}, "Au 5d": {"electrons_per_atom": 9.8, "centre_eV": -5.53, "lower_mark_eV": -5.9, "upper_mark_eV": -4.2}}, "states_at_the_fermi_level_per_eV_per_atom": 0.28, "mean_states_per_eV_per_atom_in_ranges_from_the_fermi_level": {"−1.5 to 0 eV": 0.33, "−0.3 to 0 eV": 0.27, "0 to 0.3 eV": 0.27, "0 to 1.5 eV": 0.3}, "shares_at_the_fermi_level_percent": {"Pd 4d": 9, "Au 5d": 2, "the rest": 90}, "states_at_the_fermi_level_per_eV_per_atom_of_its_element": {"Pd 4d": 0.11, "Au 5d": 0.038}}, "ground_state": {"method": "r²SCAN", "program": "our DFT code", "energy_above_hull_meV_per_atom": 46, "magnetic_order": "none"}, "notes_on_the_results": {"notes": ["Within 1.5 eV of the Fermi level the density of states, per eV and atom and averaged over about 0.1 eV, is highest (0.39) at −1.15 eV. Within 1.5 eV of the Fermi level it is lowest (0.23) at the upper end of that range.", "The rest of the states lies in shells that aren't named, such as most elements' outer s, or in no orbital, as between the atoms. At the Fermi level it is so large that the named shells are a poor description. Most metals' empty p shells aren't projected on, so their neighbours' counts and shares take in part of that weight."]}, "run_times": {"this_property": ["Our DFT code, r²SCAN single point with density of states (18 atoms, 128 k-points, 960-point k-mesh for the density of states): 22 s on 16 vCPUs (AMD EPYC)."]}}